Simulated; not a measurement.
{"material": "amorphous SiO₂/largely crystalline HfO₂ with an oxide layer of 75% Tb and 25% Mg", "family": "dipole layers between amorphous silica and largely crystalline hafnia", "design": {"dopant": "Tb", "codopant": "Mg", "share": 25}, "added_cations_1e14_per_cm2": {"Mg": 1.81, "Tb": 5.44}, "method": "Learned potentials made this structure. NEP89 quenched the two films, and PET-MAD relaxed them, and then, with every mass set to 25 u, melted the middle of the stack at 5000 K, held it at 3200 K for 4.5 ps, cooled it to 1400 K in 9 ps and then to 100 K, and relaxed it. r²SCAN in our DFT code at 500 eV (PAW, Γ point, dipole correction) then relaxed it for up to 12 steps, towards 0.12 eV/Å. Atoms tagged 0 stayed where the potentials put them, and those tagged 2 moved as one body. The undoped stacks' and crystalline oxides' values were calculated beforehand in our DFT code, with the same PAW files. A threshold shift is the vacuum step of a blank, which is the same stack with a layer of HfO₂, less this stack's. The learned potential is poor for open 4f shells, so it melted Y in place of Tb, and only the DFT relaxation tells the two apart. There Tb is trivalent, with its 4f electrons held in the core, so their levels are left out of the gap.", "check_against_measurements": "This method missed its check: for six elements, differences between mean shifts were 0.32 V off, where 0.25 was allowed and predicting no change gives 0.44. That supports a large change's direction, and not its size. The other quantities are unchecked. No measured shift was compared for Tb.", "limits": "There is no silicon channel, gate metal or fixed charge, and the layer was put at the interface by hand. The potentials have no explicit long-range electrostatics. PET-MAD's energies favour large dipoles more than r²SCAN's do, so it probably exaggerates differences between layers. The slab's free faces can set its gap. The melt's height is fixed by an assumed volume for each oxide, which the added thickness mostly repeats.", "note": "This is one small glass. Its step scatters from glass to glass by 0.6 to 1.2 V, depending on the layer, so only the mean of many is a prediction. A state's shares are as our DFT code divides it among the atoms, and another division would give other shares.", "caution": "Some of these results are doubtful; see the notes after them.", "zero_of_the_shifts": "The blank only adds HfO₂ to HfO₂, which should shift nothing, yet its vacuum step lies 0.26 ± 0.05 V from that of the stack with no layer, for an unknown cause. So the zero of these shifts is unsure by about that much, and those from the blank were mostly more negative than the measured ones.", "threshold_shift_of_all_cells_V": {"mean": -0.389, "standard_error": 0.071, "cells": 128, "mean_from_the_stack_with_no_layer": -0.124}, "r2SCAN": {"vacuum_step_hafnia_less_silica_eV": -2.562, "slab_gap_eV": 3.6, "highest_filled_state_shares": {"Si": 0.04, "O": 0.94, "Hf": 0.0, "Mg": 0.0, "Tb": 0.02}, "lowest_empty_state_shares": {"Si": 0.0, "O": 0.4, "Hf": 0.6, "Mg": 0.0, "Tb": 0.0}, "threshold_shift_V": 0.16, "largest_force_left_eV_per_angstrom": 0.106, "dopants": {"Mg": {"effective_coordination_number": 4.05, "oxygen_bond_angstrom": 2.021, "share_of_its_oxygens_on_Si": 0.78, "share_of_its_oxygens_on_Hf": 0.33}, "Tb": {"effective_coordination_number": 5.34, "oxygen_bond_angstrom": 2.282, "share_of_its_oxygens_on_Si": 0.45, "share_of_its_oxygens_on_Hf": 0.61}}, "Si_O_Si_bridges": 39, "oxygens_on_one_Si": 18, "O_O_bonds": 0}, "structure_from_the_learned_potentials": {"cell_angstrom": [10.5, 10.5, 29.0], "elements": "Si O O O O O Si Si Si O O Si O O O O Si O Si O O Si Si O O O Si O O Si O O Si Si O Si O Si O O Si Si Si O O O O O Si O O O O O O O O O Si O O O Si O Si O Si O O O Si O Hf Hf Hf O O O O O O O O O O O O Hf Hf Hf O O Hf Hf Hf O Hf Hf O Hf Hf O O O O O Hf O O O Hf Hf O Hf O O O Hf O Hf O O O O O O O O Hf O O O O O O Hf Hf Hf O Hf O O O O O Mg O Tb Tb Tb Mg Tb O Tb Tb O O O O O O O O", "tags": "1110001011101001010110000001010001111000110010010101001010110110100101012222112221122111111211222121212111221111211122122111122222122121222111221111111111111111111", "positions_angstrom": [[8.97, 5.392, 14.208], [9.064, 5.214, 9.937], [5.667, 9.283, 10.346], [1.648, 9.165, 5.694], [3.771, 7.743, 5.316], [7.476, 1.032, 5.957], [5.407, 3.307, 13.814], [8.667, 5.42, 8.371], [8.734, 10.078, 14.18], [3.46, 5.041, 11.386], [5.825, 3.84, 10.848], [5.131, 8.196, 6.103], [0.763, 5.236, 11.532], [7.151, 5.95, 8.251], [3.136, 3.356, 7.26], [8.097, 9.647, 9.608], [9.757, 3.975, 6.348], [9.616, 4.013, 14.813], [4.71, 3.02, 7.232], [5.409, 4.888, 13.175], [1.956, 4.286, 9.44], [0.182, 9.459, 6.31], [2.316, 7.725, 6.013], [6.136, 0.165, 7.98], [9.752, 8.157, 5.973], [8.655, 4.036, 7.537], [6.038, 0.501, 6.42], [3.842, 2.892, 13.617], [9.465, 2.635, 5.543], [9.784, 5.882, 11.254], [4.958, 1.707, 6.294], [1.26, 6.576, 5.594], [10.224, 6.617, 6.158], [3.08, 1.99, 12.471], [8.656, 1.085, 14.777], [5.403, 2.374, 10.301], [5.197, 7.341, 15.28], [5.891, 5.716, 7.262], [1.317, 1.88, 8.561], [0.708, 3.971, 7.065], [6.676, 10.27, 9.457], [5.058, 5.047, 11.557], [0.189, 0.71, 8.72], [9.818, 6.382, 7.73], [0.414, 2.908, 17.236], [0.458, 9.828, 7.886], [9.933, 0.17, 5.595], [6.501, 1.174, 10.365], [9.016, 1.282, 6.311], [4.21, 1.722, 11.247], [6.062, 6.858, 6.088], [0.1, 0.41, 10.266], [9.345, 1.273, 7.931], [4.539, 5.926, 8.153], [1.942, 2.922, 11.793], [2.402, 7.455, 7.623], [5.726, 6.494, 11.203], [9.585, 5.311, 5.42], [2.005, 4.364, 11.051], [9.893, 7.444, 11.13], [4.741, 8.423, 7.674], [4.944, 8.388, 12.606], [10.473, 1.285, 17.17], [5.104, 2.772, 8.776], [4.97, 7.988, 11.043], [5.697, 9.625, 5.597], [1.774, 3.389, 8.13], [8.912, 5.477, 12.591], [5.662, 4.224, 6.662], [8.234, 9.025, 15.369], [3.788, 7.325, 8.43], [3.719, 7.649, 10.025], [4.331, 4.565, 23.244], [7.832, 9.817, 23.262], [6.081, 1.9, 22.147], [7.831, 0.785, 21.869], [10.209, 9.702, 13.61], [6.575, 1.965, 19.899], [6.083, 8.523, 23.631], [4.332, 3.312, 21.659], [7.835, 8.566, 21.676], [5.937, 3.374, 15.359], [2.695, 0.591, 13.112], [6.079, 5.712, 23.676], [6.078, 0.466, 23.683], [2.077, 4.525, 19.275], [4.037, 8.598, 17.523], [3.483, 6.987, 16.132], [7.216, 1.762, 15.957], [0.64, 4.736, 15.96], [7.393, 8.817, 18.283], [4.331, 0.784, 21.862], [0.802, 6.07, 19.354], [0.883, 2.876, 19.453], [4.331, 9.819, 23.259], [0.831, 0.786, 21.862], [0.831, 4.566, 23.249], [7.532, 0.21, 19.102], [4.334, 8.564, 21.675], [2.3, 9.905, 17.31], [7.83, 4.564, 23.247], [2.624, 7.056, 20.008], [2.581, 0.469, 23.68], [2.683, 2.017, 20.034], [5.479, 10.192, 19.602], [4.494, 5.952, 17.553], [2.583, 7.155, 22.156], [9.578, 3.273, 23.622], [9.932, 4.546, 19.473], [6.375, 0.72, 17.451], [4.45, 1.539, 18.941], [7.723, 7.068, 19.29], [9.584, 8.525, 23.632], [8.032, 3.492, 19.415], [6.887, 5.139, 19.291], [0.824, 0.42, 16.081], [7.832, 6.04, 21.864], [9.58, 1.903, 22.151], [0.536, 6.087, 17.407], [9.583, 7.156, 22.157], [2.583, 5.713, 23.677], [3.549, 0.897, 17.332], [8.127, 6.522, 17.434], [9.672, 7.241, 20.02], [0.642, 8.649, 18.076], [2.582, 3.273, 23.614], [0.827, 3.313, 21.665], [9.582, 0.468, 23.684], [2.581, 1.902, 22.145], [7.831, 3.313, 21.662], [6.0, 0.287, 14.953], [9.581, 5.713, 23.677], [0.833, 6.038, 21.863], [2.401, 5.416, 15.459], [0.832, 8.563, 21.675], [0.541, 9.565, 19.812], [0.831, 9.82, 23.258], [6.082, 7.155, 22.155], [6.08, 3.271, 23.616], [4.279, 8.628, 19.567], [2.635, 9.788, 19.474], [7.789, 9.876, 12.843], [4.333, 6.038, 21.858], [2.581, 8.525, 23.629], [5.799, 7.265, 20.039], [6.071, 6.79, 13.628], [7.496, 5.817, 14.734], [9.663, 7.805, 16.524], [6.487, 5.053, 16.789], [6.106, 9.196, 16.359], [1.478, 10.122, 14.286], [9.458, 9.473, 11.277], [2.286, 8.686, 15.637], [4.302, 5.039, 19.526], [5.763, 0.173, 12.775], [8.907, 0.941, 17.422], [10.123, 6.363, 14.948], [4.811, 3.341, 18.402], [7.692, 3.29, 17.428], [0.805, 0.827, 18.556], [6.326, 2.265, 13.053], [9.522, 2.14, 20.043], [9.213, 10.028, 19.92]]}, "structure_after_r2SCAN": {"cell_angstrom": [10.5, 10.5, 29.0], "elements": "Si O O O O O Si Si Si O O Si O O O O Si O Si O O Si Si O O O Si O O Si O O Si Si O Si O Si O O Si Si Si O O O O O Si O O O O O O O O O Si O O O Si O Si O Si O O O Si O Hf Hf Hf O O O O O O O O O O O O Hf Hf Hf O O Hf Hf Hf O Hf Hf O Hf Hf O O O O O Hf O O O Hf Hf O Hf O O O Hf O Hf O O O O O O O O Hf O O O O O O Hf Hf Hf O Hf O O O O O Mg O Tb Tb Tb Mg Tb O Tb Tb O O O O O O O O", "tags": "1110001011101001010110000001010001111000110010010101001010110110100101012222112221122111111211222121212111221111211122122111122222122121222111221111111111111111111", "positions_angstrom": [[8.86, 5.548, 14.07], [9.081, 5.186, 9.915], [5.578, 9.434, 10.351], [1.648, 9.165, 5.694], [3.771, 7.743, 5.316], [7.476, 1.032, 5.957], [5.313, 3.496, 13.756], [8.667, 5.42, 8.371], [8.607, 10.276, 14.075], [3.433, 5.135, 11.299], [5.825, 3.98, 10.789], [5.131, 8.196, 6.103], [0.742, 5.293, 11.549], [7.151, 5.95, 8.251], [3.136, 3.356, 7.26], [8.037, 9.661, 9.613], [9.757, 3.975, 6.348], [9.476, 4.188, 14.727], [4.71, 3.02, 7.232], [5.314, 5.051, 13.099], [1.913, 4.341, 9.406], [0.182, 9.459, 6.31], [2.316, 7.725, 6.013], [6.136, 0.165, 7.98], [9.752, 8.157, 5.973], [8.655, 4.036, 7.537], [6.038, 0.501, 6.42], [3.764, 3.026, 13.572], [9.465, 2.635, 5.543], [9.779, 5.933, 11.182], [4.958, 1.707, 6.294], [1.26, 6.576, 5.594], [10.224, 6.617, 6.158], [3.052, 2.103, 12.419], [8.558, 1.304, 14.581], [5.436, 2.484, 10.298], [5.124, 7.549, 15.188], [5.891, 5.716, 7.262], [1.317, 1.88, 8.561], [0.708, 3.971, 7.065], [6.648, 10.348, 9.467], [5.028, 5.184, 11.473], [0.189, 0.71, 8.72], [9.818, 6.382, 7.73], [0.353, 3.211, 17.044], [0.458, 9.828, 7.886], [9.933, 0.17, 5.595], [6.519, 1.266, 10.379], [9.016, 1.282, 6.311], [4.226, 1.855, 11.238], [6.062, 6.858, 6.088], [0.097, 0.428, 10.271], [9.345, 1.273, 7.931], [4.539, 5.926, 8.153], [1.907, 3.0, 11.732], [2.402, 7.455, 7.623], [5.698, 6.641, 11.158], [9.585, 5.311, 5.42], [1.975, 4.449, 11.005], [9.949, 7.481, 10.982], [4.741, 8.423, 7.674], [4.847, 8.511, 12.57], [10.366, 1.6, 16.972], [5.104, 2.772, 8.776], [4.901, 8.114, 11.01], [5.697, 9.625, 5.597], [1.774, 3.389, 8.13], [8.812, 5.599, 12.463], [5.662, 4.224, 6.662], [8.089, 9.277, 15.287], [3.788, 7.325, 8.43], [3.673, 7.719, 10.005], [4.208, 4.942, 23.04], [7.708, 10.195, 23.058], [5.958, 2.278, 21.943], [7.708, 1.163, 21.666], [10.091, 9.773, 13.619], [6.442, 2.365, 19.718], [5.96, 8.9, 23.428], [4.209, 3.689, 21.455], [7.712, 8.944, 21.473], [5.808, 3.639, 15.295], [2.695, 0.687, 13.035], [5.956, 6.089, 23.473], [5.955, 0.844, 23.479], [1.95, 4.894, 19.092], [3.923, 8.95, 17.323], [3.362, 7.266, 15.968], [7.144, 2.057, 15.777], [0.599, 4.978, 15.734], [7.17, 9.22, 18.214], [4.208, 1.162, 21.658], [0.693, 6.453, 19.104], [0.775, 3.238, 19.244], [4.208, 10.196, 23.055], [0.708, 1.163, 21.659], [0.708, 4.944, 23.046], [7.384, 0.604, 18.958], [4.211, 8.942, 21.472], [2.192, 10.228, 17.15], [7.707, 4.942, 23.044], [2.516, 7.409, 19.817], [2.458, 0.846, 23.476], [2.569, 2.383, 19.818], [5.316, 10.594, 19.448], [4.328, 6.316, 17.428], [2.46, 7.532, 21.952], [9.455, 3.65, 23.419], [9.828, 4.914, 19.247], [6.24, 1.106, 17.303], [4.361, 1.92, 18.687], [7.633, 7.467, 19.077], [9.461, 8.902, 23.429], [7.939, 3.882, 19.21], [6.815, 5.534, 19.038], [0.705, 0.704, 15.9], [7.709, 6.418, 21.66], [9.458, 2.281, 21.947], [0.497, 6.359, 17.151], [9.46, 7.533, 21.954], [2.46, 6.091, 23.473], [3.404, 1.245, 17.123], [8.061, 6.999, 17.217], [9.567, 7.604, 19.829], [0.541, 8.91, 17.921], [2.46, 3.65, 23.411], [0.704, 3.69, 21.462], [9.459, 0.845, 23.48], [2.458, 2.279, 21.942], [7.708, 3.69, 21.458], [5.919, 0.53, 14.843], [9.458, 6.09, 23.474], [0.71, 6.415, 21.659], [2.359, 5.67, 15.241], [0.709, 8.941, 21.472], [0.4, 9.909, 19.614], [0.708, 10.197, 23.054], [5.959, 7.533, 21.952], [5.957, 3.648, 23.412], [4.176, 8.989, 19.368], [2.507, 10.112, 19.275], [7.696, 10.002, 12.738], [4.21, 6.415, 21.655], [2.458, 8.903, 23.426], [5.676, 7.608, 19.848], [5.971, 6.972, 13.533], [7.413, 6.032, 14.605], [9.741, 8.114, 16.177], [6.357, 5.4, 16.657], [6.025, 9.445, 16.252], [1.376, 10.306, 14.157], [9.423, 9.485, 11.242], [2.081, 8.91, 15.512], [4.162, 5.404, 19.386], [5.666, 0.331, 12.673], [8.794, 1.291, 17.215], [10.067, 6.532, 14.697], [4.71, 3.73, 18.182], [7.617, 3.634, 17.258], [0.679, 1.135, 18.36], [6.28, 2.47, 13.039], [9.405, 2.5, 19.841], [9.083, 10.384, 19.724]]}, "notes_on_the_results": {"known_limit": "Where our DFT code holds a lanthanide's 4f shell in the core, it uses pslibrary's PAW files with an added f projector. That projector was set by agreement with VASP, so a repeat in VASP isn't wholly independent. "}, "run_times": ["melt and quench of 2 cells with the learned potential PET-MAD, 64 runs (163 atoms): 2,876 to 5,284 s each on 4 vCPUs (AMD EPYC, Intel Xeon).", "r²SCAN relaxation in our DFT code, 128 runs (163 atoms): 132 to 1,214 s each on 16 vCPUs (AMD EPYC, Intel Xeon).", "HSE06 single point in our DFT code, 4 runs (163 atoms): 536 to 1,090 s each on 16 vCPUs (AMD EPYC, Intel Xeon)."]}